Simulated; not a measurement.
{"formula": "ZrO2", "space_group": "P2_1/c", "property": "Seebeck coefficient against doping and temperature", "of": {"carriers": "holes"}, "method": {"name": "Boltzmann equation at a constant relaxation time, on r²SCAN's bands with spin–orbit coupling", "program": "The DFT code and BoltzTraP2 26.3.1", "known_error": "In our only tests with gaps over 1 eV in r²SCAN, on three oxides and TiCoSb, whose gaps reach 2.2 eV, it fell short of all 14 measured coefficients, typically by a third."}, "notes": ["BoltzTraP2 interpolated the bands from 253 k-points that symmetry leaves distinct, and misses further points near the edges by about 1 meV.", "Each mass is that of one parabolic band with as many holes and the same conductivity or Seebeck coefficient.", "While one sign of carrier conducts, the coefficient depends on how the relaxation time changes with energy, and not on its length. The second set of values has scattering in proportion to the density of states, which in doped crystals missed measurements by more, nearly always falling short, and sometimes had the wrong sign.", "Doping only moves the Fermi level in the static crystal's bands, which is crude at 10²¹ per cm³. Phonon drag and polarons are left out, and whether the crystal can be so doped or so heated isn't calculated.", "The remaining notes are on the crystal's structure and ground state.", "The gap in r²SCAN is typically 20 to 30% too narrow, by our tests."], "caution": "Some of these results are doubtful; see the notes after them.", "structure": {"cell": {"a": 5.154, "b": 5.226, "c": 5.332, "beta": 99.41}, "sites": [["Zr", "4e", 0.2239, 0.0422, 0.2903], ["O", "4e", 0.0503, 0.7428, 0.5224], ["O", "4e", 0.4313, 0.1673, 0.6551]], "relaxed_in": "r²SCAN", "starting_structure": "a measured one from the Crystallography Open Database"}, "values": {"net_doping_per_cm3": [1e+18, 1e+19, 1e+20, 1e+21], "seebeck_coefficient_microvolt_per_K": {"300 K": [687, 489, 293, 106], "600 K": [754, 555, 357, 162], "900 K": [792, 594, 396, 199]}, "seebeck_coefficient_with_scattering_by_density_of_states_microvolt_per_K": {"300 K": [637, 440, 254, 105], "600 K": [730, 532, 335, 143], "900 K": [762, 564, 366, 167]}, "seebeck_coefficient_by_axis_microvolt_per_K": {"best conducting": {"300 K": [696, 497, 300, 106], "600 K": [751, 553, 354, 154], "900 K": [783, 584, 386, 187]}, "second": {"300 K": [680, 482, 287, 107], "600 K": [750, 552, 354, 159], "900 K": [785, 587, 389, 191]}, "third": {"300 K": [641, 444, 250, 102], "600 K": [815, 617, 424, 270], "900 K": [907, 709, 512, 319]}}, "conductivity_over_relaxation_time_1e18_per_ohm_m_s": {"300 K": [0.011, 0.11, 1.1, 11], "600 K": [0.011, 0.11, 1.1, 11], "900 K": [0.01, 0.1, 1.0, 10]}, "conductivity_over_relaxation_time_by_axis_1e18_per_ohm_m_s": {"best conducting": {"300 K": [0.019, 0.19, 1.9, 20], "600 K": [0.019, 0.19, 1.9, 19], "900 K": [0.017, 0.17, 1.7, 17]}, "second": {"300 K": [0.013, 0.13, 1.3, 12], "600 K": [0.012, 0.12, 1.2, 12], "900 K": [0.011, 0.11, 1.1, 11]}, "third": {"300 K": [0.0015, 0.015, 0.14, 0.97], "600 K": [0.0014, 0.014, 0.14, 1.5], "900 K": [0.0021, 0.021, 0.21, 2.5]}}, "fermi_level_below_the_valence_band_top_eV": {"300 K": [-0.14, -0.08, -0.01, 0.08], "600 K": [-0.33, -0.21, -0.09, 0.06], "900 K": [-0.54, -0.36, -0.18, 0.02]}, "conductivity_mass_in_electron_masses": {"300 K": [2.5, 2.5, 2.5, 2.5], "600 K": [2.6, 2.6, 2.6, 2.6], "900 K": [2.7, 2.7, 2.7, 2.8]}, "seebeck_mass_in_electron_masses": {"300 K": [4.5, 4.5, 4.5, 3.9], "600 K": [3.8, 3.8, 3.7, 3.4], "900 K": [3.4, 3.4, 3.4, 3.2]}, "highest_power_factor_over_relaxation_time_1e10_W_per_m_K2_s": {"300 K": 14, "600 K": 28, "900 K": 40}, "doping_at_that_power_factor_per_cm3": {"300 K": 5e+20, "600 K": 9e+20, "900 K": 1e+21}, "seebeck_coefficient_at_that_power_factor_microvolt_per_K": {"300 K": 161, "600 K": 168, "900 K": 199}, "gap_of_these_bands_eV": 4.16}, "ground_state": {"method": "r²SCAN", "program": "dft", "energy_above_hull_meV_per_atom": 0, "magnetic_order": "none"}, "notes_on_the_results": {"notes": ["The bands have a gap of 4.16 eV, against a gap of 4.16 eV without spin–orbit coupling.", "Within 0.3 eV of their top, the valence bands have maxima at Γ (one valley) and at Γ (one valley, 0.19 eV lower).", "The values without an axis are for grains of all orientations side by side. In so low a symmetry the axes are the conductivity's principal ones, which are found anew at each doping and temperature. It can conduct under 5% as well along the third as it does at best, so the coefficient there is of little use.", "The highest power factor is sought among the dopings of 10¹⁷ to 10²¹ per cm³ that give the coefficient the carriers' own sign, and leave the Fermi level within 0.5 eV of the gap. At 900 K it is still rising at one of those limits."]}, "run_times": {"this_property": ["r²SCAN+SOC single point with band energies, 2 runs (12 atoms, 72 k-points): 46 s (bands at 87 k-points) and 86 s (bands at 202 k-points) on 16 vCPUs.", "BoltzTraP2, band interpolation and Boltzmann transport (12 atoms, 11 bands, 253 irreducible k-points): 8 s on 4 vCPUs (Intel Xeon).", "BoltzTraP2, band interpolation and search for valleys (12 atoms, 11 bands, 253 irreducible k-points): 3 s on 4 vCPUs (Intel Xeon).", "Together these used 36 vCPU-minutes."]}}